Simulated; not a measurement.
{"film": "amorphous In–Ga–Zn oxide (In:Ga:Zn = 2:1:3)", "defect": "one H in an oxygen vacancy", "series": "Single H atoms in oxygen vacancies in amorphous In–Ga–Zn oxide (In:Ga:Zn = 2:1:3), from site to site", "method": "Plane-wave PAW DFT in our DFT code, at the one k-point (¼, ¼, ¼) and at the film's own fixed lattice. r²SCAN found the structures, with the middle of a smooth cutoff at 330 eV in the searches and then at 540 eV. HSE06, DD-PBE0 and HISS are single points at those structures, at 510 eV. DD-PBE0 has 1/ε∞ = 0.26 of exact exchange, by the film's calculated ε∞, and HISS is a double range-separated hybrid. An even number of electrons was relaxed without spin, and then tested for a lower magnetic state in r²SCAN, but in the hybrids only at saddles with a narrow gap. \"HSE06, relaxed\" is no single point, but has each structure converged again in HSE06. At each charge DFT relaxed starting structures about the site, and for a full shell that stayed there a learned potential proposed more. The lowest form at the site was taken, which needn't be the lowest in the cell. Where hops were searched, it then settled, step by step, into any lower minimum that it reaches with its electrons kept, either over less than 0.2 eV or, if that minimum is no hop away, by a way no higher than its lowest hop. Values are for the settled form unless they say otherwise. Only forms with the H on metal were searched, and a hydroxyl beside trapped electrons may lie lower. Further electrons count as the defect's if a metal within 4.2 Å of the H has a good share of them, so their trap may be a new bond beside it. Some starts at −1 moved metals or an O by 1 to 3 Å to make room for one, and how fast such a form arises is unknown. The learned potential followed up only the first round of those starts, and only where that gave a new or lower form. A formation energy has the Fermi level at the conduction edge, counts O from ½O₂ and H from ½H₂ at rest, and has Kumagai and Oba's correction for a charge's images. A level (q/q′) is the Fermi level at which those charges tie. Levels are counted from the same method's conduction edge in the perfect cell, with its atoms at rest, so a negative one is in the gap and a positive one in the band. That edge is at Γ, from a 2×2×2 mesh. Electrons that spread over more than a quarter of the atoms are the band's, and give no value. Atoms' shares and charges, lengths and harmonic wavenumbers are r²SCAN's. A free energy adds the ideal gas and three modes for each atom that comes or goes, and no other change in the film's vibrations or edges. To see whether the glass itself had relaxed, each full shell's form was undone, with any missing O put back in the best of up to 25 holes. A form one hop away wasn't, and may include such a gain. It's the end of one of the lowest few hops, and others may end lower. In, Ga and Zn count as bonded to O within 2.65, 2.35 and 2.5 Å, and to H within 2.45, 2.2 and 2.25. A bond to O is broken or made if it passes that by 0.15 Å on both sides. Coordinates are in Å from the O, the vacant site, the H or the middle of two H.", "film's_making": "The film is modelled by 7 cubic, periodic and stoichiometric cells of 162 atoms, with no surface and no hydrogen of their own. A learned potential cooled each from a melt, at 10 K/ps from 1,900 to 700 K, at no pressure. 3 more of this film's cells were dropped for beginning to crystallise. r²SCAN relaxed the cells to zero pressure, though a cube keeps a shear stress of about 1 GPa, and aged them: it put a vacancy (neutral, and +2) or a proton at each O, or a hydride beside each metal atom, relaxed, undid that and relaxed again, and kept any form that was over 0.04 eV lower with no O–O or metal–metal bond. A wider search can still find lower ones. A sputtered or ALD film isn't made so, and its structure may differ.", "known_errors": "At 34 sites r²SCAN's search was repeated with twice the effort and another seed. Of their 60 forms, 49 kept their energy within 0.05 eV. Seven came out lower, by up to 0.4 eV (about 30% of r²SCAN's gap), and four higher, by up to 0.75. Forms in five compositions were relaxed again in cells eight times as large, in r²SCAN at the lower cutoff and with no new search. Some bare vacancies then gave their electrons to the band, and fell by 0.4 to 1.5 eV (30% of r²SCAN's gap or more), so the small cell can hold forms that a film wouldn't. They were all three neutral ones whose filled level lay within 0.3 eV of the conduction edge, three of 13 from there to 0.7, and seven of nine at +1 within 0.6, but none of 13 deeper forms. With electrons kept at the defect, 39 levels moved by 0.05 eV (root mean square; 4% of that gap), and 81 formation energies by 0.06, but 20 others, in which more than five atoms move over 0.5 Å, by 0.18 (15%). At the same structures, 16 r²SCAN levels differed in VASP by 0.04 eV, and 40 formation energies by 0.07 (root mean squares; 3 and 5% of the gap). From each method's conduction edge, 29 levels lay on average 0.57 eV higher in r²SCAN than in the RPA with G₀W₀'s edge, and 0.40 higher in HSE06 (19 and 14% of G₀W₀'s gap). DD-PBE0's and HISS's differed from the RPA's by 2 and 5% of it (root mean squares), though their gaps are 17% wider. Those tests were made before starts that rearrange the film were added at −1. With about twice the starts, that form's energy then stayed within 0.05 eV at 11 of 16 sites, fell at two, by up to 0.7 eV (about half of r²SCAN's gap), and rose at three, by up to 0.5. In cells eight times as large, 20 forms with two electrons trapped beside one H were relaxed again too. Five of the nine whose filled level lay over r²SCAN's conduction edge or within 0.3 eV of it gave them to the band, but none of 11 deeper ones. With their electrons kept, their levels moved by 0.05 eV (root mean square; 3% of r²SCAN's gap). ", "lab_check": "We found no measured thermodynamic level or formation energy of this defect in an amorphous film, so those and their trends with composition are unchecked. In crystalline ZnO, r²SCAN makes H on an O site a shallow donor, as is observed. Five of hydrogen's harmonic wavenumbers in crystalline ZnO and In₂O₃ were 5.3% from measured ones in r²SCAN (root mean square, with the stretches' anharmonicity taken out), which just misses our bar of 5%. This defect's two were 8% low and 5% high. HSE06's gap of amorphous InGaZnO₄ is 21% under measured ones, and DD-PBE0's and HISS's are 8 to 9% over.", "cell": {"atoms": "In24 Ga12 Zn36 O90", "side_Å": 12.69, "film's_density_g/cm³": 6.06}, "site": "cell 3, site 121 (In2Zn2), an O that was chosen at random, apart from its cell's others", "that_O_in_the_perfect_film": {"its_metals_(and_how_many_O_each_has)": "Zn at 1.98 Å (4 O), Zn at 2.02 Å (4 O), In at 2.07 Å (4 O), In at 2.23 Å (6 O)", "Bader_charge_e": -1.29, "electron's_potential_energy_over_the_mean_at_O_eV": -0.15, "atoms_within_3.5_Å_xyz": "O 0.00 0.00 0.00; Zn -0.50 -1.90 -0.23; Zn 0.48 0.99 -1.70; In -1.50 0.62 1.28; In 2.16 -0.43 0.35; O 1.95 -0.35 -1.91; O 1.34 -2.45 0.44; O 0.95 2.67 -0.79; O -2.24 -2.07 0.57; O -3.17 0.42 -0.09; O 0.03 -2.76 -1.83; O -1.09 -0.10 3.14; O 1.76 2.14 1.90; O -0.90 1.21 -3.01; O -1.31 2.66 1.60; O 2.23 -0.56 2.48; Zn -2.58 1.18 -1.97"}, "cell's_gap_eV": {"r²SCAN": 1.1, "HSE06": 2.27, "DD-PBE0": 3.06, "HISS": 3.16, "HSE06, relaxed": 2.33}, "calculated_static_permittivity_in_the_correction": 14.4, "charges": [{"charge": "+1", "starting_structures": "27", "hydrogen_is": "H on metal", "hydrogen": [{"nearest_O_Å": 2.778, "its_metals": "Zn at 1.81 Å (3 O), In at 1.88 Å (3 O)", "Bader_charge_e": -0.47}], "from_the_chosen_site_Å": 0.29, "film's_change": {"furthest_move": "Zn by 0.50 Å", "bonds_made": "1 Zn–O"}, "atoms_within_3.5_Å_xyz": "H 0.00 0.00 0.00; Zn -0.27 -1.77 -0.23; In -1.26 0.70 1.21; In 2.57 -0.38 0.27; Zn 0.98 1.33 -2.10; O 1.55 -2.27 0.40; O 2.15 -0.24 -1.87; O -2.01 -1.97 0.53; O -2.93 0.51 -0.14; O 1.16 2.74 -0.77; O -0.84 -0.01 3.06; O 0.25 -2.63 -1.83; O -1.06 2.72 1.55; Zn -2.32 1.27 -2.02; O -0.65 1.32 -3.08; O 2.49 -0.48 2.38; Ga -3.14 -1.27 -0.77", "H's_wavenumbers_cm⁻¹": [1335, 962, 572], "formation_energy_eV": {"r²SCAN": 3.27, "HSE06": 3.27, "DD-PBE0": 3.63, "HISS": 3.89, "HSE06, relaxed": 3.3}, "of_which_the_images'_correction_in_r²SCAN_eV": 0.11, "a_lower_form_one_hop_away": {"hop": "from H on metal to a hydroxyl", "barrier_in_r²SCAN_eV": 1.19, "formation_energy_eV": {"r²SCAN": 3.09, "HSE06": 3.01, "DD-PBE0": 3.38, "HISS": 3.78, "HSE06, relaxed": 3.06}}, "to_add_for_a_free_energy_eV": {"for its O, against 0.2 bar of O₂": {"100 °C": -0.39}, "for its H, against 0.05 bar of H₂": {"100 °C": 0.29}, "note": "Those two gases can't be in equilibrium together. In H₂, water sets a far lower potential for O, which wasn't calculated."}}, {"charge": "0", "starting_structures": "6, of which 6 gave electrons to the conduction band", "no_form": "r²SCAN found none here, and the hybrids weren't tried."}, {"charge": "−1", "starting_structures": "73, of which 45 gave electrons to the conduction band, 5 trapped their charge elsewhere in the film and 1 went to another place or bonding", "hydrogen_is": "H on metal", "hydrogen": [{"nearest_O_Å": 2.705, "its_metals": "Zn at 1.70 Å (3 O), Zn at 1.80 Å (3 O)", "Bader_charge_e": -0.47}], "trapped_electrons": {"of_the_highest_filled_level": "In with 3 O has 21% (and gains 0.61 e), In with 5 O has 15% (and gains 0.38 e)", "closest_of_those_metals": "In–In at 3.05 Å, against 4.48 in the perfect film"}, "from_the_chosen_site_Å": 0.27, "film's_change": {"furthest_move": "In by 1.06 Å", "move_over_0.5_Å": "1 In"}, "atoms_within_3.5_Å_xyz": "H 0.00 0.00 0.00; Zn -0.33 -1.67 -0.05; Zn 0.60 0.95 -1.40; In 2.49 -0.46 0.54; O 2.11 -0.34 -1.66; O 1.46 -2.35 0.63; O 1.09 2.64 -0.59; O -2.07 -2.02 0.69; In -2.25 0.62 1.94; O -0.69 1.23 -2.79; O -3.10 0.46 -0.12; O 0.17 -2.71 -1.59; Zn -2.42 1.23 -1.83; O -1.22 2.53 1.80", "H's_wavenumbers_cm⁻¹": [1369, 915, 564], "trapped_electrons'_Kohn–Sham_level_eV": {"r²SCAN": 0.01, "HSE06": -0.49, "DD-PBE0": -1.19, "HISS": -0.88}, "formation_energy_eV": {"r²SCAN": 4.81, "HSE06": 4.56, "DD-PBE0": 4.26, "HISS": 4.79}, "of_which_the_images'_correction_in_r²SCAN_eV": 0.07, "to_add_for_a_free_energy_eV": {"for its O, against 0.2 bar of O₂": {"100 °C": -0.39}, "for its H, against 0.05 bar of H₂": {"100 °C": 0.29}, "note": "Those two gases can't be in equilibrium together. In H₂, water sets a far lower potential for O, which wasn't calculated."}}], "level_(+1/−1)_from_the_conduction_edge_eV": {"r²SCAN": 0.77, "HSE06": 0.65, "DD-PBE0": 0.32, "HISS": 0.45}, "that_level_with_the_lower_forms_one_hop_away_eV": {"r²SCAN": 0.86, "HSE06": 0.78, "DD-PBE0": 0.44, "HISS": 0.5}, "stable_charge_at_the_conduction_edge,_before_any_hop": {"r²SCAN": "+1", "HSE06": "+1", "DD-PBE0": "+1", "HISS": "+1"}, "those_methods_agree_on_it": true, "formation_energy_of_this_site's_vacancy_with_no_H,_before_any_settling_elsewhere,_by_charge_eV": {"+2": {"r²SCAN": 4.28, "HSE06": 4.55, "DD-PBE0": 5.27, "HISS": 5.65, "HSE06, relaxed": 4.59}, "0": {"r²SCAN": 3.6, "HSE06": 3.33, "DD-PBE0": 3.36, "HISS": 3.74, "HSE06, relaxed": 3.34}}, "energy_of_filling_it_from_H₂,_for_each_H,_with_electrons_at_the_conduction_edge_eV": {"from charge 0 to +1": {"r²SCAN": -0.33, "HSE06": -0.06, "DD-PBE0": 0.26, "HISS": 0.15, "HSE06, relaxed": -0.03}, "from charge +2 to +1": {"r²SCAN": -1.01, "HSE06": -1.28, "DD-PBE0": -1.64, "HISS": -1.76, "HSE06, relaxed": -1.29}}, "notes": ["At charge −1, in r²SCAN, the highest filled level lies over the conduction edge or within 0.3 eV of it, so in a larger cell the band may take its electrons.", "At charge −1, relaxing in HSE06 led to another structure, with a move of 0.6 Å, so that has no value."], "note_on_the_runs": "A run of rough relaxations has up to four, with the time of all and the steps of the longest.", "run_times": ["rough r²SCAN relaxations of a search, in our DFT code, 37 runs (162 atoms): 70 to 1,577 s each on 4 vCPUs (AMD EPYC, Intel Xeon).", "relaxations with a learned potential, and not DFT, 2 runs (162 atoms): 5 to 7 s each on one shared H100.", "r²SCAN relaxation and single point, in our DFT code, 3 runs (162 atoms): 152 to 338 s each on 8 vCPUs (AMD EPYC, Intel Xeon).", "single points in HSE06, DD-PBE0, HISS, with the search for lower states, in our DFT code (162 atoms): 930 s on 16 vCPUs (Intel Xeon).", "HSE06 relaxation and single point, in our DFT code (162 atoms): 485 s on 16 vCPUs (AMD EPYC).", "r²SCAN force constants by finite differences, in our DFT code, 3 runs (162 atoms): 303 to 368 s each on 8 vCPUs (Intel Xeon).", "single points in HSE06, DD-PBE0, HISS, with the search for lower states, in our DFT code, 2 runs (162 atoms): 44 to 67 s each on one H100.", "HSE06 relaxation and single point, in our DFT code, 2 runs (162 atoms): 28 to 29 s each on one H100.", "the molecule O₂ in each method, in our DFT code (2 atoms): 46 s on one H200.", "the molecule H₂ in each method, in our DFT code (2 atoms): 46 s on one H200.", "single points in r²SCAN, HSE06, DD-PBE0, HISS, with the search for lower states, in our DFT code (162 atoms): 111 s on one H100.", "single points in HSE06, with the search for lower states, in our DFT code (162 atoms): 37 s on one H100."]}